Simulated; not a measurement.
{"formula": "CaLaAgTe3", "space_group": "P2_1/m", "property": "point defect", "of": {"defect": "Ca on Ag's site"}, "method": {"name": "r²SCAN+rVV10 supercell at one k-point, searched from several starting structures in PBEsol, corrected for its size, and set against HSE06's band edges", "program": "VASP 6.6.1, with our DFT code for the band edges and the permittivity, and pydefect 0.10.1 for the correction"}, "notes": ["Charges from +1 to −1 were calculated, in a supercell of 48 atoms whose images lie 11.7 Å apart. There, at one mean-value k-point, away from Γ, VASP relaxed ten defect structures with PBEsol, and then, with r²SCAN+rVV10, the best at each charge that the defect held. A relaxation stops, often at its first step in the second functional, once it is predicted to gain under 4 meV more in the first or 8 meV in the second, and that gain is counted. One that runs out of steps may have up to 50 meV left. The size correction (after Kumagai and Oba) uses a static permittivity of 12.6 to 17.5 by axis.", "Only the nearest neighbours are listed, so longer bonds may be left out.", "The remaining notes are on the crystal's structure and ground state.", "r²SCAN+rVV10 puts Cu's and Ag's filled d levels too high, so such a compound's gap is typically 0.6 to 1.1 eV too narrow, and can close.", "With spin–orbit coupling a gap in r²SCAN+rVV10 is usually too narrow, so it needn't be nearer the real one than the gap without."], "structure": {"cell": {"a": 8.944, "b": 4.37, "c": 9.805, "beta": 102.97}, "sites": [["Ag", "2e", 0.0803, 0.25, 0.0794], ["Ca", "2e", 0.6685, 0.25, 0.6651], ["La", "2e", 0.1865, 0.25, 0.7419], ["Te", "2e", 0.0867, 0.25, 0.3697], ["Te", "2e", 0.5815, 0.25, 0.3374], ["Te", "2e", 0.7459, 0.25, 0.9963]], "relaxed_in": "r²SCAN+rVV10", "starting_structure": "a calculated one from the Alexandria database"}, "values": {"host_band_gap_eV": 1.25, "stable_charges": [1, 0], "transition_levels": [{"charges": "+1/0", "above_valence_band_eV": 1.23, "below_conduction_band_eV": 0.02, "kind": "shallow donor"}], "formation_energy_with_fermi_level_at_valence_band_top_eV": {"+1": 1.24, "0": 2.47}, "formation_energy_with_fermi_level_in_mid_gap_eV": 1.87, "growth_for_these_energies": {"favours_the_defect": "most", "chemical_potentials_from_elements_at_0_K_eV": {"Ca": -3.5, "Ag": 0.0}, "in_equilibrium_with": ["the phases into which the crystal would decompose, in its place", "elemental Ag", "solid CaTe from the Materials Project", "solid LaTe₂ from the Materials Project", "solid La₆Te₁₁ from our own calculations"]}, "opposite_growth": {"chemical_potentials_from_elements_at_0_K_eV": {"Ca": -3.61, "Ag": 0.0}, "in_equilibrium_with": ["the phases into which the crystal would decompose, in its place", "elemental Ag", "solid CaTe from the Materials Project", "solid Ag₂Te from the Materials Project"], "adds_to_formation_energy_eV": 0.11}}, "ground_state": {"method": "r²SCAN+rVV10", "program": "our DFT code", "energy_above_hull_meV_per_atom": 21, "magnetic_order": "none"}, "notes_on_the_results": {"notes": ["Aligned by the mean electrostatic potential, HSE06's valence-band top lies 0.23 eV below r²SCAN+rVV10's, and its conduction-band bottom 0.07 eV above r²SCAN+rVV10's, whose gap is 0.95 eV with the supercell's settings. These values leave out spin–orbit coupling, which narrows the ground state's gap by 0.20 eV. Unless it is said below, a deep level stays put while those edges move, so its depth changes by that edge's shift.", "The level (+1/0) is shallow: no deeper state of its electron was found by a search that began in PBEsol, and a hydrogen-like model with a calculated band mass of 0.41 free-electron masses binds it by roughly 0.025 eV.", "At a charge of +1, it has 4 Te at 2.92 to 3.04 Å and 2 Ag at 3.13 Å, where Ag had 4 Te at 2.83 to 2.92 Å and 2 Ag at 2.87 Å, and lies 0.3 Å off the site.", "These energies put the crystal 21 meV per atom above its competing phases of other formulas, which is within the functional's error, so it is taken as level with them, which narrows the chemical potentials' range or fixes them.", "Much of the conduction-band bottom lies on La, whose 4f levels r²SCAN+rVV10 misplaces, so the defect's levels are less sure than usual. At a charge of −1 the extra electrons spread widely from each of the search's usual starting structures that settled in PBEsol, whose conduction band lies too low. So four distorted starting structures were relaxed again at a k-point where that band lies 0.46 eV higher. The lowest structure that kept those electrons localised gave no such state back at the usual k-point, with its atoms held. A DX centre isn't ruled out."], "on_the_method": {"known_error": "This sort of defect wasn't checked systematically, but donors' levels deeper than 0.1 eV were 0.4 eV from measured ones on average, and anion vacancies' 0.6 eV; formation energies were 0.5 eV off for Schottky and Frenkel pairs, nearly all in halides, and a like calculation of neutral oxygen vacancies was 0.8 eV off."}}, "run_times": {"this_property": ["Our DFT code, r²SCAN single point, 2 runs (12 atoms): 14 s (24 k-points) and 23 s (100 k-points) on 4 vCPUs (AMD EPYC).", "Our DFT code, r²SCAN single point with band energies, 2 runs (12 atoms, 72 k-points): 11 s (bands at 33 k-points) and 19 s (bands at 124 k-points) on 16 vCPUs (AMD EPYC).", "Our DFT code, r²SCAN single point with band energies, 2 runs (12 atoms): 15 s (48 k-points, bands at 4 k-points) and 20 s (72 k-points, bands at 22 k-points) on 4 vCPUs.", "Our DFT code, HSE06 single point with band energies (12 atoms, 48 k-points, bands at 3 k-points): 2.3 min on 32 vCPUs (Intel Xeon).", "Our DFT code, HSE06 single point (12 atoms, 48 k-points): 97 s on 32 vCPUs (Intel Xeon).", "Our DFT code, r²SCAN DFPT Γ-point phonons, permittivity and Born charges with their ground state (12 atoms, 72 k-points, further k-points of its own for the field's response): 1.9 min on 16 vCPUs (AMD EPYC).", "pydefect, finite-size charge corrections, 10 runs: 2 to 3 s each on 4 vCPUs (AMD EPYC), summing to 21 s.", "Its runs, timed or not, include those on the perfect crystal, and any on an element, but not those behind its hull of competing phases."]}}